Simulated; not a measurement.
{"formula": "Zn4Te3Se", "space_group": "P-43m", "property": "point defect", "of": {"defect": "Eu on Zn's site"}, "method": {"name": "HSE06 supercell at one k-point, with the atoms held where r²SCAN+rVV10 left them after a search in PBEsol, and corrected for its size", "program": "VASP 6.6.1, with our DFT code for the band gap and the permittivities, and pydefect 0.10.1 for the correction", "known_error": "Levels of a 4f shell weren't checked against measurement, but in r²SCAN Eu's lay 1.1 and 2.9 eV nearer the valence band, in two crystals, than an empirical model of spectra puts them."}, "notes": ["Charges from +3 to −1 were calculated, in a supercell of 48 atoms whose images lie 10.3 Å apart. There, at one mean-value k-point, away from Γ, VASP relaxed 18 defect structures with PBEsol, and then, with r²SCAN+rVV10, the best at each charge that the defect held. A relaxation stops, often at its first step in the second functional, once it is predicted to gain under 4 meV more in the first or 8 meV in the second, and that gain is counted. One that runs out of steps may have up to 50 meV left. The size correction (after Kumagai and Oba) uses a static permittivity of 10.2.", "Each charge's spin was set by Hund's rule.", "The remaining notes are on the crystal's structure and ground state.", "The gap in r²SCAN+rVV10 is typically 20 to 30% too narrow, by our tests.", "With spin–orbit coupling a gap in r²SCAN+rVV10 is usually too narrow, so it needn't be nearer the real one than the gap without."], "caution": "Some of these results are doubtful; see the notes after them.", "values": {"stable_charges": null, "transition_levels": null}, "structure": {"cell": {"a": 5.974}, "sites": [["Zn", "4e", 0.2406, 0.2406, 0.2406], ["Te", "3c", 0, 0.5, 0.5], ["Se", "1a", 0, 0, 0]], "relaxed_in": "r²SCAN+rVV10", "starting_structure": "an ordered model of a disordered alloy, made by putting other elements into a structure from the Materials Project or the Crystallography Open Database and relaxing it with the learned potential PET-OMat"}, "ground_state": {"method": "r²SCAN+rVV10", "program": "our DFT code", "energy_above_hull_meV_per_atom": 18, "magnetic_order": "none"}, "notes_on_the_results": {"notes": ["VASP then ran HSE06 on three of the defect's structures and on the perfect cell, with the atoms held. Those are the states that were stable in r²SCAN or might become so, and the hybrid hasn't tested any other charge. The valence-band top is the perfect cell's highest level, moved by r²SCAN's step from its k-point to the true top, and the gap of 2.1 eV is HSE06's by our DFT code. These values leave out spin–orbit coupling, which narrows the ground state's gap by 0.24 eV.", "Its levels in HSE06 aren't settled, since not every run finished soundly.", "Counting from the valence-band top, the study from r²SCAN+rVV10's energies, in the same gap, has (+1/0) at 0.21 eV.", "These further numbers aren't settled. HSE06 has only a state at a charge of 0, and so no level."]}, "run_times": {"this_property": ["Our DFT code, r²SCAN single point, 2 runs (8 atoms): 5 s (54 k-points) and 8 s (256 k-points) on 4 vCPUs (AMD EPYC 9R45).", "Our DFT code, r²SCAN single point with band energies, 3 runs (8 atoms): from 6 s (5×5×5 k-mesh, bands at 4 k-points) to 14 s (54 k-points, bands at 19 k-points) on 4 vCPUs, summing to 33 s.", "Our DFT code, HSE06 single point with band energies (8 atoms, 54 k-points, bands at 1 k-point): 15 s on 16 vCPUs (AMD EPYC).", "Our DFT code, r²SCAN DFPT Γ-point phonons, permittivity and Born charges with their ground state (8 atoms, 5×5×5 k-mesh, 5×5×5 k-mesh for the density and further k-points of its own for the field's response): 30 s on 16 vCPUs (AMD EPYC).", "pydefect, finite-size charge corrections, 19 runs: 2 to 3 s each on 4 vCPUs, summing to 42 s.", "Its runs, timed or not, include those on the perfect crystal, and the semilocal search for the defect's structures."]}}